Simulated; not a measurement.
{"formula": "Ca2BiVO6", "space_group": "Cmc2_1", "property": "point defect", "of": {"defect": "Mo on V's site"}, "method": {"name": "HSE06 supercell at one k-point, with the atoms held where r²SCAN left them after a search in PBEsol, and corrected for its size, with a higher spin's energy counted from its closed shell's by a second code", "program": "VASP 6.6.1, with our DFT code for the band gap and the permittivities, our DFT code for the energy of a higher spin against its closed shell, and pydefect 0.10.1 for the correction", "known_error": "Twenty donors' levels were 0.13 eV from measured ones on average, but the eight deeper than 0.1 eV were 0.3 off and the worst 1.2. None of those checks against measurement had a state whose energy was counted from its closed shell's by a second code, as one is here."}, "notes": ["Charges from +1 to −1 were calculated, in a supercell of 80 atoms whose images lie 10.5 Å apart. There, at one mean-value k-point, away from Γ, VASP relaxed ten defect structures with PBEsol, and then, with r²SCAN, the best at each charge that the defect held. A relaxation stops, often at its first step in the second functional, once it is predicted to gain under 4 meV more in the first or 8 meV in the second, and that gain is counted. One that runs out of steps may have up to 50 meV left. The size correction (after Kumagai and Oba) uses a static permittivity of 9.9 to 15.7 by axis.", "Where Mo has a partly filled d or f shell, its levels are less sure, since its structures and spins come from semilocal functionals, and a hybrid too can misplace such a shell."], "caution": "Some of these results are doubtful; see the notes after them.", "values": {"host_band_gap_eV": 4.2, "stable_charges": [1, 0, -1], "transition_levels": [{"charges": "+1/0", "above_valence_band_eV": 2.88, "below_conduction_band_eV": 1.32}, {"charges": "0/-1", "above_valence_band_eV": 3.72, "below_conduction_band_eV": 0.48}]}, "structure": {"cell": {"a": 8.877, "b": 11.937, "c": 5.545}, "sites": [["Ca", "8b", 0.1965, 0.1064, 0], ["Bi", "4a", 0, 0.4099, 0.0139], ["V", "4a", 0, 0.1836, 0.4523], ["O", "4a", 0, 0.0534, 0.3216], ["O", "4a", 0, 0.1825, 0.7621], ["O", "8b", 0.1525, 0.496, 0.7532], ["O", "8b", 0.1559, 0.2475, 0.3343]], "relaxed_in": "r²SCAN", "starting_structure": "a calculated one from the Materials Project"}, "ground_state": {"method": "r²SCAN", "program": "our DFT code", "energy_above_hull_meV_per_atom": 0, "magnetic_order": "none"}, "notes_on_the_results": {"notes": ["VASP then ran HSE06 on three of the defect's structures and on the perfect cell, with the atoms held. Those are the states that were stable in r²SCAN or might become so, with any other spin that lay lowest in PBEsol but that neither of the two could hold, and the hybrid hasn't tested any other charge. The valence-band top is the perfect cell's highest level, moved by r²SCAN's step from its k-point to the true top, and the gap of 4.2 eV is HSE06's by our DFT code. These values leave out spin–orbit coupling, which hardly changes the ground state's gap.", "As the Fermi level rises through the gap, the defect's charge goes from +1 to 0, then −1. (+1/0) lies 2.88 eV above the valence-band top and 1.32 eV below the conduction-band bottom. (0/−1) lies 3.72 eV above the valence-band top and 0.48 eV below the conduction-band bottom.", "At a charge of +1, it has 4 O at 1.76 Å, where V had 4 O at 1.71 Å. At a charge of 0, with one unpaired electron and 81% of the atoms' spin on one Mo, it has 4 O at 1.83 Å, where V had 4 O at 1.71 Å. At a charge of −1, with two unpaired electrons and 74% of the atoms' spin on one Mo, it has 4 O at 1.85 to 1.97 Å, where V had 4 O at 1.71 Å.", "Where a closed shell's last filled and first empty orbitals lay close in energy and were at least partly localised, our DFT code relaxed it in r²SCAN both without spin and as a triplet. For the charge of −1, where they lay 0.63 eV apart, the triplet lies 0.08 eV higher than the closed shell. So the spin at −1 is unsure in r²SCAN. Our DFT code then ran HSE06 on both spins, each held at its own structure in r²SCAN. The higher spin's energy is VASP's for the closed shell plus our DFT code's difference, and its atoms' spins are our DFT code's, by Hirshfeld's partition. In HSE06 the triplet at −1 is 0.05 eV lower than the closed shell, and takes its place. That is too near for HSE06 to settle the spin. No state with opposed spins and no net moment was sought.", "Each charge's spin was chosen at a k-point that splits degenerate levels, and in PBEsol unless another came close there or a triplet was run as above, so a higher one may be the true one. Only the nearest neighbours are listed, so longer bonds may be left out.", "In the study in r²SCAN, the last electron at a charge of −1 is bound hardly more deeply, if at all, than one that traps itself in the perfect crystal, which gains 0.94 eV with its self-interaction avoided. So it may belong or pass to the host, and that charge may not be stable. In such a compound of Bi and V, HSE06's gap may be too wide as well as too narrow, and the levels' depths err with it.", "The remaining notes are on the crystal's structure and ground state.", "Without spin–orbit coupling, a wide gap in r²SCAN of an oxide of Bi is typically within about 10% of the measured edge of absorption."]}, "run_times": {"this_property": ["Our DFT code, r²SCAN single point (20 atoms, 36 k-points): 10 s on 4 vCPUs (AMD EPYC 9R45).", "Our DFT code, HSE06 single point with band energies (20 atoms, 36 k-points, bands at 4 k-points): 1.8 min on 16 vCPUs (AMD EPYC).", "Our DFT code, r²SCAN single point with band energies (20 atoms, 64 k-points, bands at 4 k-points): 21 s on 4 vCPUs (Intel Xeon 6975P-C).", "Our DFT code, r²SCAN DFPT Γ-point phonons, permittivity and Born charges with their ground state (20 atoms, 36 k-points, further k-points of its own for the field's response): 6 s on one H100 GPU.", "pydefect, finite-size charge corrections, 13 runs: 2 to 3 s each on 4 vCPUs (AMD EPYC), summing to 33 s.", "Our DFT code, r²SCAN relaxation of a supercell's atoms, to compare its spins, 2 runs (80 atoms, 1 k-point): 2.0 min (4 steps) and 14 min (spin-polarised, 9 steps) on 4 vCPUs (Intel Xeon).", "Our DFT code, HSE06 single point of a supercell, to compare its spins, 2 runs (80 atoms, 1 k-point): 5.3 min and 19 min (spin-polarised) on 4 vCPUs (Intel Xeon).", "Its runs, timed or not, include those on the perfect crystal, and the semilocal search for the defect's structures."]}}